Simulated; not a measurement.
{"formula": "Zr6ON", "space_group": "R-3", "property": "surface energy and work function", "of": {"face": "(0 0 0 1)", "termination": "half a plane of O, with 3 Zr at 1.32 Å beneath it as cut"}, "method": {"name": "r²SCAN on a slab", "program": "dft", "known_error": "In our r²SCAN tests, work functions were 0.2 eV too low on average and up to 0.7 (37 faces of 16 crystals), and five elements' mean surface energies within 21% of measurement; compounds' are untested."}, "notes": ["The surface stress is rough: in our test on one face of a metal, it went from 0.8 to 1.9 N/m with the mesh and the thickness.", "The cut leaves half of one plane on each side, and a face that ends in a whole plane can have very different values.", "The cut breaks 32.5 Zr–Zr (3.23 to 3.27 Å) and 10.8 Zr–O (2.28 Å) bonds per nm², for the two new faces together.", "The slab is bare and stoichiometric. A learned potential (PET-OMat) chose its cut and starting positions, from which r²SCAN relaxed it. A reconstruction may have been missed, and no other thickness was tried."], "structure": {"cell": {"a": 5.658, "c": 15.695}, "sites": [["Zr", "18f", 0.0033, 0.3473, 0.2495], ["O", "3a", 0, 0, 0], ["N", "3b", 0, 0, 0.5]], "relaxed_in": "r²SCAN", "starting_structure": "a calculated one from the Alexandria database", "slab": {"atoms": 48, "thickness_A": 15.7, "surface_cell": {"a": 5.66, "b": 9.8, "gamma": 90.0}}}, "values": {"surface_energy_J_per_m2": 1.85, "work_function_eV": 4.09, "tensile_surface_stress_averaged_over_directions_N_per_m": 0.9, "outer_atoms_move_out_from_slab_middle_A": {"O": -0.32}}, "ground_state": {"method": "r²SCAN", "program": "dft", "energy_above_hull_meV_per_atom": 0, "magnetic_order": "none"}, "notes_on_the_results": {"notes": ["Another cut of this face gives 1.86 J/m², as the mean of its two sides."]}, "run_times": {"this_property": ["The learned potential PET-OMat, first guess at the structure, which DFT may not use (8 atoms): 10 s on 4 vCPUs (AMD EPYC).", "The learned potential PET-OMat, screening and relaxations of candidate slabs, 4 runs (at most 112 atoms): from 50 s (1 face) to 4.5 min (14 faces) on 16 vCPUs (AMD EPYC), summing to 7.2 min.", "r²SCAN relaxation in a fixed cell, 5 runs (cell with vacuum): from 26 s (24 atoms, 49 k-points, 4 steps) to 2.2 min (56 atoms, 21 k-points, 9 steps) on 16 vCPUs (AMD EPYC), summing to 6.8 min.", "r²SCAN single point, 10 runs: from 24 s (8 atoms, 1,260 k-points) to 1.7 min (48 atoms, 54 k-points, cell with vacuum) on 16 vCPUs (AMD EPYC), summing to 9.1 min.", "Together these used 6.2 vCPU-hours.", "These runs were for 5 cuts of its faces together."]}}